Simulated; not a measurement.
{"series": "Ru(cymene)(chd)* → Ru(cyclo[C(C(CH3)2)CHCHC(CH3)CHCH])(chd)* + H* (cymene is p-cymene, C10H14) (chd is 1,3-cyclohexadiene, C6H8), on the clean faces of conductors", "what_changes": "the face", "about": "These values are gathered from the members' own records, and the series may have further members that aren't given here. A pair of members is compared in the methods that have both. The methods disagree on it if two put it in opposite orders, each by more than any stated margin, and it's otherwise too close to tell if one is within that margin. Signs are counted likewise. A percentage is null where the mean size is within the margin. Agreement between methods doesn't show that they're right.", "quantities": [{"quantity": "the reaction's energy, in eV", "methods_and_checks": ["Plane-wave PAW DFT. rev-vdW-DF2 made the structures and vibrations, from starts that learned potentials proposed, and r²SCAN+rVV10, optB88-vdW and RPBE are single points on those structures. optB88-vdW is close kin to rev-vdW-DF2, so their agreement shows little, and RPBE has no dispersion, so it binds large fragments too weakly. A star marks what is adsorbed. Each fragment is alone in its cell on a clean face, where a film that grows is crowded and rough. Energies are electronic, with no zero-point energy unless they say so. Against 9 binding energies of H, O and small molecules on Ru, Rh and Ir, derived from measurements, the mean absolute error was 0.33 eV (29% of the mean size) in rev-vdW-DF2, 0.49 (43%) in r²SCAN+rVV10, 0.33 (29%) in optB88-vdW and 0.29 (25%) in RPBE. In rev-vdW-DF2, all of them were too strong. RPBE's error is mostly that of NH₃ and two alkanes, which it binds too weakly or not at all. In rev-vdW-DF2, 7 differences between them of over 0.2 eV (0.61 on average) were 25% off, and 100% had the right sign. So rev-vdW-DF2 missed our pass mark (0.2 eV and 25%, with differences under 50% off and 85% right in sign). Trends between faces are barely tested. No measured case had a halogen, a precursor or a large ligand, or was on Mo or a compound. In all 26 whole reactions that were checked against tabulated enthalpies (of metal halides, carbonyls and RuO₄), all four methods put the way from the gaseous precursor to the film too far uphill, by a mean 1.6 to 1.9 eV a molecule (47% to 57% of the mean size). Their spread doesn't show this error, and how it's shared among the steps is unknown."], "members": [{"member": "Ru(0001)", "note": "Ru(cymene)(chd)* is taken as it lands from the gas, with no full bond from its Ru to the slab. A form with one may be much lower, and may be the one in which it lands on another face. Ru(cyclo[C(C(CH3)2)CHCHC(CH3)CHCH])(chd)* has a ring that lies on the slab, and holds its Ru by only one carbon, so it's well on the way to splitting.", "rev-vdW-DF2": -2.52, "r²SCAN+rVV10": -2.82, "optB88-vdW": -2.3, "RPBE": -1.23}, {"member": "Ru(10-11)", "note": "Ru(cymene)(chd)* is taken as it lands from the gas, with no full bond from its Ru to the slab. A form with one may be much lower, and may be the one in which it lands on another face. Ru(cyclo[C(C(CH3)2)CHCHC(CH3)CHCH])(chd)* has a ring that lies on the slab, and holds its Ru by only one carbon, so it's well on the way to splitting.", "rev-vdW-DF2": -3.59, "r²SCAN+rVV10": -3.94, "optB88-vdW": -3.42, "RPBE": -2.31}], "agreement": {"margin": 0.05, "all methods but RPBE": {"on_each_member's_sign": {"agree": 2, "disagree": 0}, "on_each_pair's_order": {"agree": 1, "disagree": 0}}, "all methods": {"on_each_member's_sign": {"agree": 2, "disagree": 0}, "on_each_pair's_order": {"agree": 1, "disagree": 0}}, "r²SCAN+rVV10 against rev-vdW-DF2": {"on_each_member's_sign": {"agree": 2, "disagree": 0}, "on_each_pair's_order": {"agree": 1, "disagree": 0}, "mean_difference": -0.325, "mean_absolute_difference_as_percent_of_the_mean_size": 10.6, "mean_absolute_difference_in_changes_between_members_as_percent_of_their_mean_size": 4.7}, "optB88-vdW against rev-vdW-DF2": {"on_each_member's_sign": {"agree": 2, "disagree": 0}, "on_each_pair's_order": {"agree": 1, "disagree": 0}, "mean_difference": 0.195, "mean_absolute_difference_as_percent_of_the_mean_size": 6.4, "mean_absolute_difference_in_changes_between_members_as_percent_of_their_mean_size": 4.7}, "RPBE against rev-vdW-DF2": {"on_each_member's_sign": {"agree": 2, "disagree": 0}, "on_each_pair's_order": {"agree": 1, "disagree": 0}, "mean_difference": 1.28, "mean_absolute_difference_as_percent_of_the_mean_size": 42.1, "mean_absolute_difference_in_changes_between_members_as_percent_of_their_mean_size": 0.9}}}, {"quantity": "the barrier, as the rise from the reactants to the highest of them, the top and the products, in eV", "methods_and_checks": ["Plane-wave PAW DFT. rev-vdW-DF2 made the structures and vibrations, from starts that learned potentials proposed, and r²SCAN+rVV10, optB88-vdW and RPBE are single points on those structures. optB88-vdW is close kin to rev-vdW-DF2, so their agreement shows little, and RPBE has no dispersion, so it binds large fragments too weakly. A star marks what is adsorbed. Each fragment is alone in its cell on a clean face, where a film that grows is crowded and rough. Energies are electronic, with no zero-point energy unless they say so. Against 15 barriers of small molecules on Ru, Rh, Ir and NiAl, derived from measurements (three are those of functionals that match molecular beams, one of them RPBE), the mean absolute error was 0.41 eV (46% of the mean size) in rev-vdW-DF2, 0.50 (55%) in r²SCAN+rVV10, 0.35 (39%) in optB88-vdW and 0.16 (18%) in RPBE. On average rev-vdW-DF2 put the 7 from the gas 0.56 eV (77%) too low, the 5 splittings on the surface 0.29 eV (31%) too low and the 3 recombinations 0.28 eV (22%) too high. In rev-vdW-DF2, 29 differences between them of over 0.2 eV (0.87 on average) were 58% off, and 86% had the right sign. So rev-vdW-DF2 missed our pass mark (0.2 eV and 25%, with differences under 50% off and 85% right in sign). RPBE met it. Trends between faces are barely tested. No measured case had a halogen, a precursor or a large ligand, or was on Mo or a silicide. In all 26 whole reactions that were checked against tabulated enthalpies (of metal halides, carbonyls and RuO₄), all four methods put the way from the gaseous precursor to the film too far uphill, by a mean 1.6 to 1.9 eV a molecule (47% to 57% of the mean size). Their spread doesn't show this error, and how it's shared among the steps is unknown."], "members": [{"member": "Ru(0001)", "note": "Ru(cymene)(chd)* is taken as it lands from the gas, with no full bond from its Ru to the slab. A form with one may be much lower, and may be the one in which it lands on another face. Ru(cyclo[C(C(CH3)2)CHCHC(CH3)CHCH])(chd)* has a ring that lies on the slab, and holds its Ru by only one carbon, so it's well on the way to splitting.", "rev-vdW-DF2": 0.25, "r²SCAN+rVV10": 0.25, "optB88-vdW": 0.34, "RPBE": 0.44}, {"member": "Ru(10-11)", "note": "Ru(cymene)(chd)* is taken as it lands from the gas, with no full bond from its Ru to the slab. A form with one may be much lower, and may be the one in which it lands on another face. Ru(cyclo[C(C(CH3)2)CHCHC(CH3)CHCH])(chd)* has a ring that lies on the slab, and holds its Ru by only one carbon, so it's well on the way to splitting.", "rev-vdW-DF2": 0.3, "r²SCAN+rVV10": 0.27, "optB88-vdW": 0.4, "RPBE": 0.53}], "agreement": {"margin": 0.05, "all methods but RPBE": {"on_each_member's_sign": {"agree": 2, "disagree": 0}, "on_each_pair's_order": {"agree": 0, "disagree": 0, "too_close_to_tell": 1}}, "all methods": {"on_each_member's_sign": {"agree": 2, "disagree": 0}, "on_each_pair's_order": {"agree": 0, "disagree": 0, "too_close_to_tell": 1}}, "r²SCAN+rVV10 against rev-vdW-DF2": {"on_each_member's_sign": {"agree": 2, "disagree": 0}, "on_each_pair's_order": {"agree": 0, "disagree": 0, "too_close_to_tell": 1}, "mean_difference": -0.015, "mean_absolute_difference_as_percent_of_the_mean_size": 5.5, "mean_absolute_difference_in_changes_between_members_as_percent_of_their_mean_size": null}, "optB88-vdW against rev-vdW-DF2": {"on_each_member's_sign": {"agree": 2, "disagree": 0}, "on_each_pair's_order": {"agree": 0, "disagree": 0, "too_close_to_tell": 1}, "mean_difference": 0.095, "mean_absolute_difference_as_percent_of_the_mean_size": 34.5, "mean_absolute_difference_in_changes_between_members_as_percent_of_their_mean_size": null}, "RPBE against rev-vdW-DF2": {"on_each_member's_sign": {"agree": 2, "disagree": 0}, "on_each_pair's_order": {"agree": 0, "disagree": 0, "too_close_to_tell": 1}, "mean_difference": 0.21, "mean_absolute_difference_as_percent_of_the_mean_size": 76.4, "mean_absolute_difference_in_changes_between_members_as_percent_of_their_mean_size": null}}}]}